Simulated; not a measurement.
{"series": "F between the atoms in cubic BN, at each charge, as a scatterer of heat", "what_changes": "the charge", "about": "These values are gathered from the members' own records, and the series may have further members that aren't given here. A pair of members is compared in the methods that have both. The methods disagree on it if two put it in opposite orders, each by more than any stated margin, and it's otherwise too close to tell if one is within that margin. Signs are counted likewise. A percentage is null where the mean size is within the margin. Agreement between methods doesn't show that they're right.", "quantities": [{"quantity": "the thermal resistivity that 1e20 defects per cm³ add at 300 K, in m K/kW", "methods_and_checks": ["Each value is from VASP's force constants in that method, our T-matrix for one defect, and phono3py's Boltzmann equation, with our own sum over the three lowest branches. HSE06 and PBEsol take part of their force constants from r²SCAN, so the three aren't independent. Scattering by free carriers is left out, and for dopants that give them the measured added resistivity is typically four times r²SCAN's. For other impurities r²SCAN's is typically off by a factor of 1.6, either way. Both missed our pass mark of 1.5. Defects nearly always lower the conductivity, so the tally of signs says little here."], "members": [{"member": "a charge of +1", "r²SCAN": 1.08, "HSE06": 0.955, "PBEsol": 1.03}, {"member": "a charge of −1", "r²SCAN": 1.9, "HSE06": 1.68, "PBEsol": 1.76}], "agreement": {"all methods": {"on_each_member's_sign": {"agree": 2, "disagree": 0}, "on_each_pair's_order": {"agree": 1, "disagree": 0}}, "HSE06 against r²SCAN": {"on_each_member's_sign": {"agree": 2, "disagree": 0}, "on_each_pair's_order": {"agree": 1, "disagree": 0}, "mean_difference": -0.173, "mean_absolute_difference_as_percent_of_the_mean_size": 11.6, "mean_absolute_difference_in_changes_between_members_as_percent_of_their_mean_size": 11.6}, "PBEsol against r²SCAN": {"on_each_member's_sign": {"agree": 2, "disagree": 0}, "on_each_pair's_order": {"agree": 1, "disagree": 0}, "mean_difference": -0.095, "mean_absolute_difference_as_percent_of_the_mean_size": 6.4, "mean_absolute_difference_in_changes_between_members_as_percent_of_their_mean_size": 11.0}}}, {"quantity": "the fall in the conductivity, as a mean over directions, at 300 K with 1e20 defects per cm³, in per cent", "methods_and_checks": ["Each value is from VASP's force constants in that method, our T-matrix for one defect, and phono3py's Boltzmann equation, with our own sum over the three lowest branches. HSE06 and PBEsol take part of their force constants from r²SCAN, so the three aren't independent. Scattering by free carriers is left out, and for dopants that give them the measured added resistivity is typically four times r²SCAN's. For other impurities r²SCAN's is typically off by a factor of 1.6, either way. Both missed our pass mark of 1.5. Defects nearly always lower the conductivity, so the tally of signs says little here."], "members": [{"member": "a charge of +1", "r²SCAN": 46.1, "HSE06": 45.6, "PBEsol": 46.5}, {"member": "a charge of −1", "r²SCAN": 59.9, "HSE06": 59.6, "PBEsol": 59.8}], "agreement": {"margin": 1.0, "all methods": {"on_each_member's_sign": {"agree": 2, "disagree": 0}, "on_each_pair's_order": {"agree": 1, "disagree": 0}}, "HSE06 against r²SCAN": {"on_each_member's_sign": {"agree": 2, "disagree": 0}, "on_each_pair's_order": {"agree": 1, "disagree": 0}, "mean_difference": -0.4, "mean_absolute_difference_as_percent_of_the_mean_size": 0.8, "mean_absolute_difference_in_changes_between_members_as_percent_of_their_mean_size": 1.4}, "PBEsol against r²SCAN": {"on_each_member's_sign": {"agree": 2, "disagree": 0}, "on_each_pair's_order": {"agree": 1, "disagree": 0}, "mean_difference": 0.15, "mean_absolute_difference_as_percent_of_the_mean_size": 0.5, "mean_absolute_difference_in_changes_between_members_as_percent_of_their_mean_size": 3.6}}}]}